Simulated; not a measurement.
{"formula": "ScAl(BO3)2", "space_group": "R-3", "property": "surface energy and band edges", "of": {"face": "(1 0 -1 4)", "termination": "O, with O at 0.18 Å and B at 0.81 Å beneath it as cut"}, "method": {"name": "r²SCAN on a slab, with HSE06 for the band edges that are marked so", "program": "dft", "known_error": "In our tests on ten faces, ionisation energies were on average 0.4 eV off in HSE06 and 0.8 in r²SCAN, and up to 1.1 and 1.7 too low (MgO), and seven faces' affinities 0.3 and 0.4 eV off on average, and up to 0.9 and 1.2; the surface energy is untested."}, "notes": ["The band edges are the crystal's own, and leave out the face's states in the gap.", "The cut breaks 6.0 Al–O (1.92 Å) and 6.0 Sc–O (2.14 Å) bonds per nm², for the two new faces together.", "The slab is bare and stoichiometric. A learned potential (PET-OMat) chose its cut and starting positions, from which r²SCAN relaxed it, with its middle held. A reconstruction may have been missed.", "The remaining notes are on the crystal's structure and ground state.", "The gap in r²SCAN is typically 20 to 30% too narrow, by our tests."], "values": {"surface_energy_J_per_m2": 0.99, "ionisation_energy_eV": 7.88, "electron_affinity_eV": 2.91, "ionisation_energy_hse06_eV": 8.7, "electron_affinity_hse06_eV": 2.26, "gap_at_face_eV": 4.41, "filled_surface_states_above_valence_top_eV": 0.56, "tensile_surface_stress_averaged_over_directions_N_per_m": 1.9, "outer_atoms_move_out_from_slab_middle_A": {"O": -0.09}}, "structure": {"cell": {"a": 4.603, "c": 14.594}, "sites": [["Sc", "3a", 0, 0, 0], ["Al", "3b", 0, 0, 0.5], ["B", "6c", 0, 0, 0.2425], ["O", "18f", 0.0226, 0.3097, 0.2443]], "relaxed_in": "r²SCAN", "starting_structure": "a calculated one, made by putting other elements into a structure from the Materials Project or the Crystallography Open Database and relaxing it with the learned potential PET-OMat", "slab": {"atoms": 60, "thickness_A": 16.1, "surface_cell": {"a": 4.6, "b": 7.2, "gamma": 90.0}}}, "ground_state": {"method": "r²SCAN", "program": "dft", "energy_above_hull_meV_per_atom": 2, "magnetic_order": "none"}, "run_times": {"this_property": ["The learned potential PET-OMat, first guess at the structure, which DFT may not use (10 atoms): 15 s on 4 vCPUs (Intel Xeon).", "The learned potential PET-OMat, screening and relaxations of candidate slabs, 3 runs (at most 128 atoms): from 98 s (1 face) to 8.0 min (14 faces) on 16 vCPUs, summing to 11 min.", "r²SCAN relaxation in a fixed cell (40 atoms, 12 k-points, cell with vacuum, 5 steps): 27 s on 4 vCPUs (AMD EPYC 9R45).", "r²SCAN single point, 2 runs: 7 s (10 atoms, 135 k-points) and 19 s (40 atoms, 15 k-points, cell with vacuum) on 4 vCPUs.", "r²SCAN relaxation in a fixed cell, 5 runs (cell with vacuum): from 10 s (30 atoms, 12 k-points, 6 steps) to 36 s (100 atoms, 9 k-points, 6 steps) on 16 vCPUs (AMD EPYC), summing to 1.7 min.", "r²SCAN single point, 6 runs (cell with vacuum): from 9 s (30 atoms, 20 k-points) to 23 s (100 atoms, 9 k-points) on 16 vCPUs (AMD EPYC), summing to 87 s.", "r²SCAN single point, 4 runs: from 6 s (10 atoms, 140 k-points) to 19 s (40 atoms, 6 k-points, cell with vacuum) on 4 vCPUs (AMD EPYC), summing to 49 s.", "r²SCAN single point with band energies, 3 runs (cell with vacuum): from 22 s (60 atoms, 15 k-points, bands at 29 k-points) to 51 s (100 atoms, 9 k-points, bands at 20 k-points) on 16 vCPUs (AMD EPYC), summing to 97 s.", "r²SCAN single point with band energies, 2 runs (10 atoms, bands at 1 k-point): 4 s (81 k-points) and 6 s (4×4×4 k-mesh) on 4 vCPUs (AMD EPYC).", "HSE06 single point with band energies (10 atoms, 4×4×4 k-mesh, bands at 3 k-points): 10 s on 16 vCPUs (Intel Xeon).", "HSE06 single point, 3 runs (cell with vacuum): from 25 s (30 atoms, 9 k-points) to 58 s (70 atoms, 4 k-points) on 16 vCPUs (AMD EPYC), summing to 1.9 min.", "Together these used 5.0 vCPU-hours.", "These runs were for 3 cuts of its faces together."]}}